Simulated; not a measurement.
{"material": "amorphous SiO₂/largely crystalline HfO₂ with an oxide layer of 75% Ta and 25% Lu", "family": "dipole layers between amorphous silica and largely crystalline hafnia", "design": {"dopant": "Lu", "codopant": "Ta", "share": 75}, "added_cations_1e14_per_cm2": {"Lu": 1.81, "Ta": 5.44}, "method": "Learned potentials made this structure. NEP89 quenched the two films, and PET-MAD relaxed them, and then, with every mass set to 25 u, melted the middle of the stack at 5000 K, held it at 3200 K for 4.5 ps, cooled it to 1400 K in 9 ps and then to 100 K, and relaxed it. r²SCAN at 500 eV (PAW, Γ point, dipole correction) then relaxed it for up to 12 steps, towards 0.12 eV/Å. Atoms tagged 0 stayed where the potentials put them, and those tagged 2 moved as one body. The undoped stacks' and crystalline oxides' values were calculated beforehand in the DFT code, with the same PAW files. A threshold shift is the vacuum step of a blank, which is the same stack with a layer of HfO₂, less this stack's.", "check_against_measurements": "This method missed its check: for six elements, differences between mean shifts were 0.32 V off, where 0.25 was allowed and predicting no change gives 0.44. That supports a large change's direction, and not its size. The other quantities are unchecked. No measured shift was compared for Lu.", "limits": "There is no silicon channel, gate metal or fixed charge, and the layer was put at the interface by hand. The potentials have no explicit long-range electrostatics. PET-MAD's energies favour large dipoles more than r²SCAN's do, so it probably exaggerates differences between layers. The slab's free faces can set its gap. The melt's height is fixed by an assumed volume for each oxide, which the added thickness mostly repeats.", "note": "This is one small glass. Its step scatters from glass to glass by 0.6 to 1.2 V, depending on the layer, so only the mean of many is a prediction. A state's shares are as the DFT code divides it among the atoms, and another division would give other shares.", "zero_of_the_shifts": "The blank only adds HfO₂ to HfO₂, which should shift nothing, yet its vacuum step lies 0.26 ± 0.05 V from that of the stack with no layer, for an unknown cause. So the zero of these shifts is unsure by about that much, and those from the blank were mostly more negative than the measured ones.", "threshold_shift_of_all_cells_V": {"mean": 0.035, "standard_error": 0.078, "cells": 127, "mean_from_the_stack_with_no_layer": 0.296}, "r2SCAN": {"vacuum_step_hafnia_less_silica_eV": -0.736, "slab_gap_eV": 3.062, "highest_filled_state_shares": {"O": 0.92, "Si": 0.01, "Hf": 0.02, "Ta": 0.0, "Lu": 0.05}, "lowest_empty_state_shares": {"O": 0.38, "Si": 0.0, "Hf": 0.03, "Ta": 0.58, "Lu": 0.01}, "threshold_shift_V": -0.409, "largest_force_left_eV_per_angstrom": 0.754, "dopants": {"Lu": {"effective_coordination_number": 4.32, "oxygen_bond_angstrom": 2.14, "share_of_its_oxygens_on_Si": 0.5, "share_of_its_oxygens_on_Hf": 0.3}, "Ta": {"effective_coordination_number": 4.9, "oxygen_bond_angstrom": 1.922, "share_of_its_oxygens_on_Si": 0.08, "share_of_its_oxygens_on_Hf": 0.67}}, "Si_O_Si_bridges": 45, "oxygens_on_one_Si": 6, "O_O_bonds": 0}, "structure_from_the_learned_potentials": {"cell_angstrom": [10.5, 10.5, 30.0], "elements": "O O O O O O O O O Si O O Si Si O Si Si Si O O O O O O O Si O O O O O Si O O O O O O O O O O Si Si Si O Si O O O Si O O O Si Si O O Si Si Si O Si O Si Si O O Si O Si Si O Hf O O Hf Hf Hf O O Hf Hf O O O O Hf O O O O Hf Hf Hf Hf Hf O O O O Hf Hf O O O Hf O Hf O O O Hf Hf O O Hf O O Hf O Hf O O O Hf Hf O O O O O O Hf O O O O O O O O O O O O O Ta Lu O O O Ta O Ta O O O Ta Ta O O O Ta Lu O O O O O", "tags": "01101110110101000101001000100111001000011100110111111101000100000100111121112212122111121122111111222112222212221121222222121221111122122212111111111111111111111111111111", "positions_angstrom": [[2.528, 2.356, 7.984], [0.016, 5.937, 16.667], [9.516, 0.819, 10.65], [9.384, 2.866, 5.711], [2.303, 2.883, 12.557], [1.12, 4.968, 11.667], [3.569, 5.515, 13.74], [5.701, 1.542, 8.369], [3.901, 2.287, 10.351], [2.109, 8.405, 9.902], [9.777, 0.232, 5.98], [1.357, 7.365, 10.947], [1.121, 2.605, 8.758], [9.405, 1.508, 12.133], [4.651, 5.591, 5.441], [5.046, 5.304, 8.595], [5.757, 1.38, 6.756], [9.995, 9.911, 9.966], [10.267, 6.33, 7.796], [7.908, 1.479, 12.752], [6.161, 8.542, 8.098], [0.676, 4.146, 8.601], [4.938, 7.853, 12.773], [8.3, 8.687, 6.429], [2.06, 7.514, 8.582], [2.782, 2.344, 6.365], [2.835, 0.45, 11.975], [6.246, 7.569, 5.655], [6.214, 5.723, 7.563], [9.375, 8.801, 10.988], [1.129, 9.712, 9.893], [0.21, 6.194, 11.169], [2.756, 3.814, 5.677], [6.211, 10.37, 6.282], [6.391, 1.838, 10.794], [10.495, 1.789, 7.916], [9.468, 9.701, 8.435], [2.093, 6.323, 6.272], [4.251, 1.66, 6.143], [3.71, 8.846, 9.862], [1.359, 2.124, 10.28], [6.2, 8.673, 10.592], [6.706, 8.83, 6.601], [8.045, 3.649, 6.297], [10.217, 10.246, 14.428], [5.19, 2.118, 13.194], [3.29, 5.213, 6.26], [7.544, 8.205, 12.788], [9.967, 3.038, 12.137], [4.871, 6.609, 9.523], [2.649, 1.837, 11.242], [5.563, 4.011, 9.422], [5.862, 10.304, 12.633], [9.72, 6.649, 12.376], [1.117, 7.121, 7.31], [6.343, 1.413, 12.355], [1.428, 1.684, 5.716], [7.371, 4.934, 5.469], [9.78, 4.975, 8.562], [0.849, 3.721, 12.629], [6.162, 5.963, 5.958], [6.855, 2.518, 6.32], [9.676, 9.382, 6.864], [8.59, 4.231, 7.737], [10.389, 1.69, 6.284], [5.196, 8.2, 9.419], [3.717, 4.89, 7.79], [0.492, 8.458, 6.619], [6.16, 8.75, 12.186], [9.631, 5.59, 10.069], [5.365, 2.424, 9.694], [9.133, 8.158, 12.471], [3.567, 9.036, 24.559], [3.675, 4.109, 19.275], [8.752, 8.617, 19.196], [2.762, 2.424, 18.486], [1.818, 2.636, 24.129], [1.819, 7.884, 24.126], [1.913, 1.631, 20.344], [7.07, 6.595, 24.495], [6.203, 1.497, 16.369], [3.567, 5.22, 23.028], [5.318, 7.884, 24.127], [1.784, 10.414, 19.197], [0.23, 2.667, 20.328], [5.341, 8.307, 18.88], [3.667, 0.198, 20.89], [0.072, 10.471, 23.028], [10.39, 0.12, 20.842], [0.541, 9.21, 17.253], [0.066, 3.786, 24.552], [5.317, 9.351, 22.739], [3.618, 9.458, 19.221], [4.474, 1.637, 17.182], [5.418, 1.696, 20.476], [1.782, 6.586, 20.504], [7.138, 4.313, 19.117], [5.378, 6.812, 15.511], [0.069, 6.597, 24.495], [3.57, 1.346, 24.501], [1.819, 4.1, 22.737], [8.173, 1.286, 16.852], [3.076, 3.708, 14.638], [8.821, 9.355, 22.735], [1.821, 1.373, 22.547], [8.822, 6.626, 22.541], [8.818, 2.634, 24.122], [0.069, 9.038, 24.553], [8.958, 1.787, 20.285], [7.066, 3.784, 24.548], [5.315, 1.372, 22.541], [7.07, 1.345, 24.492], [8.876, 6.839, 20.402], [5.312, 6.813, 20.429], [5.318, 6.623, 22.544], [8.649, 5.594, 18.987], [5.317, 2.634, 24.122], [8.818, 4.103, 22.734], [8.824, 1.375, 22.539], [0.068, 5.22, 23.027], [1.821, 6.622, 22.544], [7.069, 10.468, 23.026], [3.439, 10.261, 17.152], [3.568, 3.787, 24.555], [2.044, 5.388, 18.817], [7.068, 5.22, 23.027], [3.568, 10.469, 23.032], [2.582, 7.841, 17.822], [3.72, 9.123, 14.788], [5.304, 2.946, 18.672], [5.261, 5.437, 18.932], [3.308, 1.841, 15.36], [1.821, 9.348, 22.735], [8.82, 7.887, 24.123], [3.424, 7.914, 20.506], [3.568, 6.595, 24.499], [0.069, 1.345, 24.499], [5.316, 4.101, 22.732], [3.564, 5.411, 20.917], [7.069, 9.036, 24.552], [7.097, 0.235, 20.665], [9.384, 0.603, 18.57], [0.068, 5.617, 20.985], [9.143, 0.079, 15.524], [6.989, 5.467, 20.91], [7.307, 9.922, 17.54], [9.908, 8.82, 13.697], [6.906, 9.4, 19.214], [9.469, 4.555, 15.356], [5.178, 0.383, 18.879], [1.28, 10.144, 14.944], [7.288, 4.804, 17.001], [2.21, 9.137, 16.273], [4.921, 3.842, 15.536], [6.286, 5.086, 15.548], [9.07, 2.726, 15.873], [2.576, 4.657, 16.317], [0.411, 7.932, 19.974], [10.467, 9.623, 19.054], [4.025, 7.23, 14.315], [10.374, 0.778, 13.178], [2.27, 7.264, 15.406], [0.886, 4.082, 14.209], [1.757, 6.14, 17.048], [3.87, 0.496, 13.762], [3.646, 2.798, 20.81], [7.086, 2.83, 20.707], [7.614, 5.014, 14.309], [7.014, 7.93, 20.653], [8.185, 2.652, 18.533]]}, "structure_after_r2SCAN": {"cell_angstrom": [10.5, 10.5, 30.0], "elements": "O O O O O O O O O Si O O Si Si O Si Si Si O O O O O O O Si O O O O O Si O O O O O O O O O O Si Si Si O Si O O O Si O O O Si Si O O Si Si Si O Si O Si Si O O Si O Si Si O Hf O O Hf Hf Hf O O Hf Hf O O O O Hf O O O O Hf Hf Hf Hf Hf O O O O Hf Hf O O O Hf O Hf O O O Hf Hf O O Hf O O Hf O Hf O O O Hf Hf O O O O O O Hf O O O O O O O O O O O O O Ta Lu O O O Ta O Ta O O O Ta Ta O O O Ta Lu O O O O O", "tags": "01101110110101000101001000100111001000011100110111111101000100000100111121112212122111121122111111222112222212221121222222121221111122122212111111111111111111111111111111", "positions_angstrom": [[2.528, 2.356, 7.984], [0.686, 5.476, 16.827], [9.538, 0.73, 10.758], [9.384, 2.866, 5.711], [2.422, 2.752, 12.519], [1.204, 4.873, 11.693], [3.796, 5.327, 13.498], [5.701, 1.542, 8.369], [3.912, 2.193, 10.313], [2.133, 8.369, 9.922], [9.777, 0.232, 5.98], [1.419, 7.29, 10.95], [1.121, 2.605, 8.758], [9.449, 1.461, 12.237], [4.651, 5.591, 5.441], [5.046, 5.304, 8.595], [5.757, 1.38, 6.756], [10.015, 9.869, 9.973], [10.267, 6.33, 7.796], [7.901, 1.499, 12.776], [6.161, 8.542, 8.098], [0.676, 4.146, 8.601], [5.178, 7.699, 12.678], [8.3, 8.687, 6.429], [2.06, 7.514, 8.582], [2.782, 2.344, 6.365], [2.816, 0.306, 11.88], [6.246, 7.569, 5.655], [6.214, 5.723, 7.563], [9.436, 8.685, 10.916], [1.147, 9.67, 9.883], [0.287, 6.09, 11.186], [2.756, 3.814, 5.677], [6.211, 10.37, 6.282], [6.402, 1.832, 10.804], [10.495, 1.789, 7.916], [9.468, 9.701, 8.435], [2.093, 6.323, 6.272], [4.251, 1.66, 6.143], [3.74, 8.81, 9.875], [1.367, 2.066, 10.255], [6.279, 8.71, 10.565], [6.706, 8.83, 6.601], [8.045, 3.649, 6.297], [10.485, 10.057, 14.422], [5.036, 2.031, 13.06], [3.29, 5.213, 6.26], [7.706, 8.276, 12.777], [10.1, 2.949, 12.217], [4.922, 6.598, 9.546], [2.661, 1.724, 11.195], [5.542, 3.999, 9.426], [5.895, 10.262, 12.646], [9.776, 6.567, 12.351], [1.117, 7.121, 7.31], [6.333, 1.367, 12.352], [1.428, 1.684, 5.716], [7.371, 4.934, 5.469], [9.78, 4.975, 8.562], [0.998, 3.641, 12.708], [6.162, 5.963, 5.958], [6.855, 2.518, 6.32], [9.676, 9.382, 6.864], [8.59, 4.231, 7.737], [10.389, 1.69, 6.284], [5.236, 8.194, 9.441], [3.717, 4.89, 7.79], [0.492, 8.458, 6.619], [6.301, 8.738, 12.167], [9.676, 5.53, 10.085], [5.374, 2.407, 9.698], [9.273, 8.088, 12.422], [3.946, 8.511, 24.57], [4.074, 3.618, 19.339], [9.125, 8.059, 19.119], [3.125, 1.962, 18.526], [2.197, 2.111, 24.139], [2.198, 7.36, 24.137], [2.309, 1.118, 20.368], [7.449, 6.07, 24.506], [6.501, 1.156, 16.383], [3.946, 4.696, 23.039], [5.698, 7.359, 24.138], [2.14, 9.918, 19.202], [0.606, 2.114, 20.355], [5.726, 7.828, 18.896], [4.032, -0.33, 20.895], [0.451, 9.946, 23.039], [10.734, -0.43, 20.85], [0.876, 8.818, 17.219], [0.445, 3.261, 24.563], [5.696, 8.826, 22.75], [3.979, 8.957, 19.182], [4.785, 1.176, 17.232], [5.79, 1.177, 20.493], [2.149, 6.072, 20.512], [7.49, 3.833, 19.135], [5.661, 6.618, 15.413], [0.448, 6.072, 24.506], [3.949, 0.821, 24.512], [2.198, 3.575, 22.748], [8.461, 0.918, 16.873], [3.9, 3.414, 14.334], [9.2, 8.83, 22.746], [2.2, 0.848, 22.558], [9.201, 6.101, 22.552], [9.197, 2.109, 24.132], [0.448, 8.513, 24.564], [9.312, 1.281, 20.31], [7.445, 3.259, 24.559], [5.694, 0.847, 22.552], [7.449, 0.82, 24.503], [9.249, 6.307, 20.391], [5.692, 6.349, 20.459], [5.697, 6.098, 22.554], [9.03, 5.089, 18.949], [5.696, 2.11, 24.133], [9.197, 3.578, 22.744], [9.203, 0.85, 22.55], [0.447, 4.695, 23.037], [2.2, 6.097, 22.554], [7.448, 9.943, 23.037], [3.733, 9.851, 17.089], [3.948, 3.262, 24.565], [2.586, 4.97, 18.778], [7.447, 4.695, 23.037], [3.948, 9.944, 23.043], [3.037, 7.464, 17.726], [3.903, 8.852, 14.634], [5.676, 2.462, 18.711], [5.627, 4.964, 19.004], [3.746, 1.675, 15.406], [2.2, 8.824, 22.746], [9.199, 7.362, 24.134], [3.784, 7.404, 20.457], [3.947, 6.07, 24.509], [0.448, 0.82, 24.509], [5.695, 3.576, 22.743], [3.929, 4.908, 20.958], [7.448, 8.511, 24.563], [7.473, -0.276, 20.644], [9.666, 0.082, 18.609], [0.446, 5.095, 20.974], [9.488, -0.316, 15.619], [7.404, 4.97, 20.915], [7.602, 9.485, 17.51], [10.191, 8.711, 13.562], [7.313, 8.9, 19.18], [9.955, 4.196, 15.637], [5.499, -0.102, 18.871], [1.591, 9.955, 14.868], [7.436, 4.427, 17.067], [2.469, 8.767, 16.216], [5.798, 3.717, 14.764], [6.85, 5.051, 15.482], [9.322, 2.328, 15.853], [3.489, 4.396, 16.134], [0.791, 7.43, 19.962], [10.813, 9.133, 19.085], [4.304, 6.966, 14.195], [10.405, 0.714, 13.292], [2.598, 6.951, 15.345], [1.095, 3.956, 14.264], [2.45, 5.688, 16.986], [3.707, 0.247, 13.76], [4.027, 2.278, 20.855], [7.449, 2.317, 20.728], [8.4, 5.165, 14.538], [7.41, 7.43, 20.652], [8.582, 2.204, 18.555]]}, "run_times": ["melt and quench of 2 cells with the learned potential PET-MAD, 64 runs (170 atoms): 3,289 to 6,056 s each on 4 vCPUs (AMD EPYC, Intel Xeon).", "r²SCAN relaxation, 127 runs (170 atoms): 133 to 1,243 s each on 16 vCPUs (AMD EPYC, Intel Xeon).", "HSE06 single point, 4 runs (170 atoms): 658 to 1,104 s each on 16 vCPUs (AMD EPYC, Intel Xeon)."]}